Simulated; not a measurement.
{"formula": "Pb6(Te2O6)(TeO3)2Br4", "space_group": "C2/m", "property": "band gap under pressure", "method": {"name": "r²SCAN, from cells of slightly less and more volume with the shape and atoms relaxed, at 0 K", "program": "dft", "known_error": "In our tests of r²SCAN on nine mostly stiff crystals without moments, the gap's dE/d ln V was on average 1.0 eV from the measured one and its dE/dP 7 meV per GPa, though a soft crystal's error per GPa can be many times that."}, "notes": ["The slopes leave out spin–orbit coupling, which can change them.", "The remaining notes are on the crystal's structure and ground state.", "The gap in r²SCAN is typically 20 to 30% too narrow, by our tests.", "With spin–orbit coupling a gap in r²SCAN is usually too narrow, so it needn't be nearer the real one than the gap without."], "caution": "Some of these results are doubtful; see the notes after them.", "values": {"gap_slope_with_pressure_meV_per_GPa": -22.3, "gap_slope_with_log_volume_eV": 0.83, "least_direct_gap_slope_with_log_volume_eV": 0.85, "hydrostatic_bulk_modulus_GPa": 37.0}, "structure": {"cell": {"a": 17.074, "b": 5.701, "c": 11.133, "beta": 105.06}, "sites": [["Pb", "4i", 0.0253, 0, 0.2002], ["Pb", "4i", 0.2572, 0, 0.208], ["Pb", "4i", 0.3349, 0, 0.6112], ["Te", "4i", 0.1307, 0, 0.5823], ["Te", "4i", 0.3996, 0, 0.9484], ["Br", "4i", 0.182, 0, 0.8989], ["Br", "4i", 0.461, 0, 0.3074], ["O", "4g", 0, 0.287, 0], ["O", "4i", 0.1158, 0, 0.4102], ["O", "8j", 0.1313, 0.2688, 0.184], ["O", "8j", 0.2105, 0.2375, 0.6131]], "relaxed_in": "r²SCAN", "starting_structure": "a measured one from the Crystallography Open Database"}, "ground_state": {"method": "r²SCAN", "program": "dft", "energy_above_hull_meV_per_atom": 0, "band_gap_eV": 3.03, "band_gap_with_spin_orbit_eV": 2.84, "magnetic_order": "none"}, "notes_on_the_results": {"notes": ["With 2% less and more volume (steps of 0.02 in ln V), and the shape and atoms relaxed, the pressure changes by +0.79 and −0.70 GPa, which is a bulk modulus of 37.0 GPa. Each 1% of volume changes a by 0.50%, b by 0.17% and c by 0.50%, and the angles too.", "The r²SCAN gap changes by −17 meV when squeezed and by +16 meV when stretched, so dE/d ln V is 0.83 eV and dE/dP is −22.3 meV per GPa.", "The least direct gap changes by −18 meV when squeezed and by +16 meV when stretched, so its dE/d ln V is 0.85 eV and its dE/dP is −22.8 meV per GPa.", "Its elastic constants didn't settle whether the structure is mechanically stable, and these results are for it with its symmetry kept.", "A slope of under 1 eV in the volume is within the method's error, so even its sign is unsure."]}, "run_times": {"this_property": ["r²SCAN relaxation in a fixed cell, 7 runs (26 atoms, 100 k-points): from 11 s (1 step) to 61 s (7 steps) on 16 vCPUs (AMD EPYC), summing to 5.3 min.", "r²SCAN single point with band energies, 3 runs (26 atoms, 25 k-points, bands at 28 k-points): 8 to 13 s each on 16 vCPUs (AMD EPYC), summing to 32 s.", "Together these used 93 vCPU-minutes."]}}